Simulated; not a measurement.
{"formula": "FeO(OH)", "space_group": "Pmn2_1", "property": "Bader charges", "method": {"name": "r²SCAN+U (U = 2.5 eV on Fe), with Bader's analysis of the density", "program": "our DFT code", "known_error": "In our tests on over 100 crystals, our DFT code's and VASP's mean charges of an element differed by 0.01 e in the median, and by about 0.3 e at most, in perchlorates, where our DFT code's match a calculation with all the electrons."}, "notes": ["A Bader charge is not an oxidation state: in a salt it's usually smaller, and in an alloy it also counts how the atoms share the space.", "Our own script averages the atoms' charges, and gives any maximum of the density on a bond between two like atoms of a non-metal or metalloid to those atoms.", "The remaining notes are on the crystal's structure and ground state.", "The measured crystal that matches it was made under high pressure, and may be only metastable at normal pressure.", "A real form can lie above another if it is made at high pressure or temperature. DFT can also misrank two forms, as r²SCAN puts rutile above anatase, and hcp Co above bcc.", "In our tests on oxides, the gap in r²SCAN with a U missed measured ones by 0.5 eV on average, and was about as often too wide as too narrow.", "r²SCAN+U can choose the wrong magnetic order, or give one to a crystal that really has none."], "structure": {"cell": {"a": 3.011, "b": 4.457, "c": 4.967}, "sites": [["Fe", "2a", 0, 0.2197, 0], ["O", "2a", 0, 0.0068, 0.3399], ["O", "2a", 0, 0.4955, 0.6447], ["H", "2a", 0, 0.3199, 0.5202]], "relaxed_in": "r²SCAN+U (U = 2.5 eV on Fe)", "starting_structure": "a measured one from the Crystallography Open Database"}, "values": {"mean_charges_e": {"Fe": 1.93, "O": -1.28, "H": 0.62}, "mean_basin_volumes_Å3": {"Fe": 7.7, "O": 12.2, "H": 1.3}}, "ground_state": {"method": "r²SCAN+U", "program": "our DFT code", "energy_above_hull_meV_per_atom": 6, "magnetic_order": "antiferromagnetic"}, "notes_on_the_results": {"notes": ["The remaining notes are on the crystal's structure and ground state.", "The crystal lies 6 meV per atom above another structure of this formula, a measured one (COD 2211652) in space group Pnma."]}, "run_times": {"this_property": ["Our DFT code, r²SCAN+U single point with Bader charges (8 atoms, 540 k-points, spin-polarised): 74 s on 4 vCPUs (AMD EPYC)."]}}